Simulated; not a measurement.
{"formula": "Mn(PF6)2", "space_group": "P-1", "property": "electronic permittivity and Born charges", "method": {"name": "HSE06 perturbation theory, with the ions held, on the structure from r²SCAN+U+rVV10 (U = 1.7 eV on Mn), in its magnetic order", "program": "dft", "known_error": "In our tests of HSE06 on 15 magnetic insulators, beside four in which it gave no value or didn't finish, the electronic permittivity was typically 6% from the measured one, and no crystal's mean error was much over 10%, except in two compounds of Eu, whose values were 20 and 51% too high, but no tested crystal was made of layers or chains."}, "notes": ["The indices and the reflectance, at normal incidence, hold well below the gap and above the vibrations, and the polarisability is by Clausius and Mossotti's relation. A single permittivity is a mean over directions, and the single index and the reflectance follow from the mean electronic permittivity. The principal indices are listed lowest first, and the birefringence is their spread.", "Tensors have x along a and y in the plane of a and b, and a Born tensor is that of the atom at its site's listed position, with a row for each direction of the field. An element's sites are numbered in the structure's order.", "The structure's stability wasn't tested in HSE06.", "The remaining notes are on the crystal's structure and ground state.", "In our tests on five chlorides and bromides, the gap in r²SCAN with a U was up to 1.5 eV too narrow. We have tested no fluoride, whose gap may be several eV too narrow.", "r²SCAN+U+rVV10 can choose the wrong magnetic order, or give one to a crystal that really has none."], "values": {"electronic_permittivity": 1.98, "refractive_index": 1.41, "principal_refractive_indices": [1.401, 1.407, 1.411], "birefringence": 0.01, "reflectance_below_the_gap": 0.028, "electronic_polarisability_Å3_per_formula_unit": 10.0, "electronic_permittivity_tensor": [[1.98, 0, 0], [0, 1.99, 0], [0, 0, 1.96]], "born_charges_e": [{"site": "Mn", "mean": 2.42, "tensor": [[2.45, -0.04, -0.17], [0.05, 2.6, -0.05], [0.12, -0.04, 2.21]]}, {"site": "P", "mean": 4.05, "tensor": [[4.05, 0.05, 0.16], [-0.05, 4.03, 0.01], [-0.16, 0, 4.07]]}, {"site": "F1", "mean": -0.76, "tensor": [[-0.66, 0.06, -0.18], [0.07, -0.62, 0.12], [-0.22, 0.17, -1.01]]}, {"site": "F2", "mean": -0.99, "tensor": [[-0.71, 0.13, 0.1], [0.16, -1.36, -0.54], [0.12, -0.47, -0.9]]}, {"site": "F3", "mean": -1.0, "tensor": [[-1.29, -0.47, 0.35], [-0.45, -0.88, 0.25], [0.35, 0.23, -0.82]]}, {"site": "F4", "mean": -0.76, "tensor": [[-0.92, -0.22, 0.01], [-0.22, -0.77, 0], [0.06, 0.02, -0.6]]}, {"site": "F5", "mean": -0.76, "tensor": [[-0.69, 0.19, 0.07], [0.17, -0.87, -0.15], [0.12, -0.21, -0.73]]}, {"site": "F6", "mean": -0.98, "tensor": [[-1.02, 0.29, -0.43], [0.29, -0.83, 0.33], [-0.32, 0.28, -1.11]]}]}, "structure": {"cell": {"a": 4.787, "b": 5.199, "c": 8.165, "alpha": 74.35, "beta": 90.19, "gamma": 62.11}, "sites": [["Mn", "1a", 0, 0, 0], ["P", "2i", 0.2504, 0.5103, 0.7375], ["F", "2i", -0.0039, 0.7179, 0.574], ["F", "2i", 0.0045, 0.712, 0.8562], ["F", "2i", 0.0791, 0.2895, 0.788], ["F", "2i", 0.4157, 0.7145, 0.7163], ["F", "2i", 0.5057, 0.714, 0.3522], ["F", "2i", 0.5039, 0.7171, 0.0714]], "relaxed_in": "r²SCAN+U+rVV10 (U = 1.7 eV on Mn)", "starting_structure": "a guess, made by putting other elements into another crystal's structure, and relaxing or resizing it with learned potentials"}, "ground_state": {"method": "r²SCAN+U+rVV10", "program": "dft", "energy_above_hull_meV_per_atom": 0, "magnetic_order": "antiferromagnetic"}, "notes_on_the_results": {"notes": ["Light that passes straight through the layers has indices of 1.407 and 1.410, which differ by 0.004."]}, "run_times": {"this_property": ["HSE06 single point (30 atoms, 12 k-points, spin-polarised): 45 s on 16 vCPUs (Intel Xeon).", "HSE06 DFPT permittivity and Born charges with their ground state (30 atoms, 12 k-points, further k-points of its own for the field's response, spin-polarised): 4.8 min on 32 vCPUs (Intel Xeon).", "Together these used 2.7 vCPU-hours."]}}